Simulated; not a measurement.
{"formula": "YAgTeS", "space_group": "R-3m", "property": "relaxed structure and formation energy", "method": {"name": "r²SCAN+rVV10", "program": "dft", "known_error": "On compounds with a large volume per atom in our tests, it missed measured formation enthalpies by 0.06 eV per atom and volumes by 1.7% on average. Its competing phases and elements may have used any of our builds. Put on one zero, their energies agreed within 0.13 meV per atom in nine of ten, but about one magnetic run in fifty ended in another state."}, "notes": ["A learned potential took the relaxation's first steps, and DFT finished it. No distortion of lower symmetry was looked for, except any that an order of spins or orbitals brings, so the crystal may be unstable against one.", "The values with spin–orbit coupling rest on a further run, with no atom moved. All the others leave it out.", "The hull is built from a list of measured and predicted phases of these elements, in the same method. Most of those were relaxed by a learned potential and then loosely by DFT, which in a few left the potential's cell as it was.", "In our tests the cohesive energies of 22 transition metals missed by 0.4 eV per atom on average, and a compound carries its elements' errors in proportion.", "Our list of phases has no other structure of this formula, so none was compared.", "r²SCAN+rVV10 puts Cu's and Ag's filled d levels too high, so such a compound's gap is typically 0.6 to 1.1 eV too narrow, and can close.", "With spin–orbit coupling a gap in r²SCAN+rVV10 is usually too narrow, so it needn't be nearer the real one than the gap without."], "values": {"formation_energy_eV_per_atom": -1.364, "energy_above_hull_meV_per_atom": 28, "cohesive_energy_eV_per_atom": 4.64, "band_gap_eV": 1.75, "gap_is_direct": false, "least_direct_gap_eV": 2.24, "density_g_per_cm3": 5.83, "volume_Å3_per_atom": 25.38, "magnetic_order": "none", "formation_energy_with_spin_orbit_eV_per_atom": -1.359, "band_gap_with_spin_orbit_eV": 1.53, "least_direct_gap_with_spin_orbit_eV": 2.06, "dimensions_of_bonding": 3, "is_polar": false, "nearest_neighbours_Å": {"Y–S": 2.69, "Ag–Te": 2.83}, "neighbours": {"Ag": "4 Te (1 at 2.83 and 3 at 2.90 Å) and 3 Ag at 3.01 Å [AgTe₄ tetrahedron, angles 102 to 117°]", "Y": "4 S (3 at 2.69 and 1 at 2.78 Å) and 3 Te at 3.27 Å", "Te": "4 Ag (1 at 2.83 and 3 at 2.90 Å) and 3 Y at 3.27 Å", "S": "4 Y (3 at 2.69 and 1 at 2.78 Å)"}, "lowest_mixture_of_other_formulas": [{"formula": "Y2S3", "space_group": "Pnma", "share_of_atoms": 0.417, "formation_energy_eV_per_atom": -2.427, "structure_is_from": "the Materials Project"}, {"formula": "Ag2Te", "space_group": "P2_1/c", "share_of_atoms": 0.375, "formation_energy_eV_per_atom": -0.081, "structure_is_from": "the Materials Project"}, {"formula": "Y2Te3", "space_group": "Fddd", "share_of_atoms": 0.208, "formation_energy_eV_per_atom": -1.685, "structure_is_from": "the Materials Project"}], "energy_above_that_mixture_meV_per_atom": 28}, "structure": {"cell": {"a": 4.49, "c": 34.896}, "sites": [["Ag", "6c", 0, 0, 0.1886], ["Y", "6c", 0, 0, 0.3836], ["Te", "6c", 0, 0, 0.1076], ["S", "6c", 0, 0, 0.3039]], "relaxed_in": "r²SCAN+rVV10", "before_relaxation": {"source": "a calculated one from the Alexandria database", "space_group": "R-3m", "cell": {"a": 4.539, "c": 35.039}, "sites": [["Ag", "6c", 0, 0, 0.1895], ["Y", "6c", 0, 0, 0.3832], ["Te", "6c", 0, 0, 0.1074], ["S", "6c", 0, 0, 0.3038]]}}, "notes_on_the_results": {"notes": ["Through its 4 Te, Ag shares edges with 3 Ag and 3 Y, and corners with 6 Ag (Ag–Te–Ag 102°) and 6 Y. Through its 3 Te and 4 S, Y shares edges with 3 Ag and 9 Y, and corners with 6 Ag.", "The formation energy is relative to fcc Ag, hcp Y (ferromagnetic in r²SCAN+rVV10, unlike the real metal; the moments lower that metal by about 40 meV per Y atom), trigonal Te and orthorhombic S₈.", "The Y₂S₃ in the mixture lies 10 meV per atom below a measured form, which is in space group P2_1/m (COD 4030479).", "No moments survive from a start with parallel spins.", "The band gap is indirect, from a point near k = (0, 0.03, 0.68) to a point near k = (0.28, 0.28, 0). The least direct gap lies at a point near k = (0, 0.08, 0.73). Here k is in the reciprocal axes of the conventional cell."]}, "run_times": {"relaxation_and_ground_state": ["The learned potential PET-MAD, first guess at the structure, which DFT may not use (8 atoms): 13 s on 4 vCPUs (AMD EPYC).", "r²SCAN+rVV10 single point, 3 runs (8 atoms): from 7 s (49 k-points) to 14 s (50 k-points, spin-polarised) on 4 vCPUs (AMD EPYC), summing to 33 s.", "r²SCAN+rVV10 relaxation (8 atoms, 50 k-points, 5 steps): 13 s on 4 vCPUs (AMD EPYC).", "r²SCAN+rVV10 single point with band energies, 5 runs (8 atoms, 50 k-points): from 7 s (bands at 12 k-points) to 14 s (bands at 24 k-points) on 4 vCPUs (AMD EPYC), summing to 53 s.", "r²SCAN+rVV10+SOC single point with band energies, 2 runs (8 atoms, 49 k-points): 7 s (bands at 12 k-points) and 9 s (with a search for the band edges over many further k-points) on 16 vCPUs (AMD EPYC).", "Together these used 12 vCPU-minutes."]}}